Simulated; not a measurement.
{"formula": "Cs2TiI4F2", "space_group": "C2/m", "property": "relaxed structure and formation energy", "method": {"name": "r²SCAN+rVV10", "program": "dft"}, "notes": ["A learned potential took the relaxation's first steps, and DFT finished it. No distortion of lower symmetry was looked for, except any that an order of spins or orbitals brings, so the crystal may be unstable against one.", "The values with spin–orbit coupling rest on a further run, with no atom moved. All the others leave it out.", "The hull is built from a list of measured and predicted phases of these elements, in the same method. Most of those were relaxed by a learned potential and then loosely by DFT, which in a few left the potential's cell as it was.", "In our tests the cohesive energies of 22 transition metals missed by 0.4 eV per atom on average, and a compound carries its elements' errors in proportion.", "The formation energy is relative to bcc Cs, ω-Ti (lower in r²SCAN+rVV10 than its usual form), solid I₂ and F₂ molecules.", "Our list of phases has no other structure of this formula, so none was compared."], "caution": "Some of these results are doubtful; see the notes after them.", "values": {"formation_energy_eV_per_atom": -2.025, "energy_above_hull_meV_per_atom": 69, "cohesive_energy_eV_per_atom": 3.59, "band_gap_eV": 0.96, "gap_is_direct": false, "least_direct_gap_eV": 1.03, "density_g_per_cm3": 4.46, "volume_Å3_per_atom": 35.58, "magnetic_order": "none", "formation_energy_with_spin_orbit_eV_per_atom": -2.016, "band_gap_with_spin_orbit_eV": 0.93, "least_direct_gap_with_spin_orbit_eV": 0.99, "dimensions_of_bonding": 3, "is_polar": false, "nearest_neighbours_Å": {"Ti–F": 1.83, "Ti–I": 2.78, "Cs–F": 3.15}, "neighbours": {"Cs": "1 F at 3.15 Å and 8 I at 3.88 to 3.97 Å", "Ti": "2 F at 1.83 Å (180° apart) and 4 I at 2.78 Å [TiF₂I₄ octahedron]", "I": "1 Ti at 2.78 Å and 4 Cs at 3.88 to 3.97 Å", "F": "1 Ti at 1.83 Å and 1 Cs at 3.15 Å"}, "lowest_mixture_of_other_formulas": [{"formula": "Cs2TiI6", "space_group": "Fm-3m", "share_of_atoms": 0.6, "formation_energy_eV_per_atom": -1.33, "structure_is_from": "the Materials Project"}, {"formula": "CsTiF5", "space_group": "Pmc2_1", "share_of_atoms": 0.311, "formation_energy_eV_per_atom": -3.651, "structure_is_by_analogy": true}, {"formula": "CsI", "space_group": "Pm-3m", "share_of_atoms": 0.089, "formation_energy_eV_per_atom": -1.802, "structure_is_from": "the Materials Project"}], "energy_above_that_mixture_meV_per_atom": 69}, "structure": {"cell": {"a": 12.815, "b": 8.092, "c": 6.416, "beta": 105.74}, "sites": [["Cs", "4i", 0.3203, 0, 0.6463], ["Ti", "2a", 0, 0, 0], ["I", "8j", 0.0947, 0.2454, 0.8098], ["F", "4i", 0.1194, 0, 0.2349]], "relaxed_in": "r²SCAN+rVV10", "before_relaxation": {"source": "a calculated one from the Alexandria database", "space_group": "C2/m", "cell": {"a": 13.131, "b": 8.411, "c": 6.654, "beta": 106.33}, "sites": [["Cs", "4i", 0.3199, 0, 0.6575], ["Ti", "2a", 0, 0, 0], ["I", "8j", 0.0916, 0.2388, 0.8135], ["F", "4i", 0.1192, 0, 0.229]]}}, "notes_on_the_results": {"notes": ["No moments survive from a start with parallel spins.", "The band gap is indirect, from the zone-boundary point k = (0, 0, 0.5) to the zone-boundary point k = (1, 0, −0.5). The least direct gap lies at the zone-boundary point k = (0, 0, 0.5). Here k is in the reciprocal axes of the conventional cell.", "At its size, the gap in r²SCAN+rVV10 is typically 20 to 40% too narrow, by our tests, and can be under half the real one."], "on_the_method": {"known_error": "On compounds with a large volume per atom in our tests, it missed measured formation enthalpies by 0.06 eV per atom and volumes by 1.7% on average. Its competing phases and elements may have used any of our builds. Put on one zero, their energies agreed within 0.13 meV per atom in nine of ten, but about one magnetic run in fifty ended in another state."}}, "run_times": {"relaxation_and_ground_state": ["The learned potential PET-MAD, first guess at the structure, which DFT may not use (9 atoms): 9 s on 4 vCPUs (AMD EPYC).", "r²SCAN+rVV10 single point, 2 runs (9 atoms): 7 s (36 k-points) and 9 s (30 k-points, spin-polarised) on 4 vCPUs (AMD EPYC).", "r²SCAN+rVV10 relaxation, 2 runs (9 atoms): 5 s (126 k-points, 2 steps) and 7 s (30 k-points, 7 steps) on 16 vCPUs (AMD EPYC).", "r²SCAN+rVV10 single point with band energies, 3 runs (9 atoms, 64 k-points): from 6 s (bands at 143 k-points) to 7 s (bands at 34 k-points) on 16 vCPUs (AMD EPYC), summing to 20 s.", "r²SCAN+rVV10+SOC single point with band energies (9 atoms, 36 k-points, bands at 11 k-points): 6 s on 16 vCPUs (AMD EPYC).", "Together these used 12 vCPU-minutes."]}}